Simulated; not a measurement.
{"formula": "LiTlPaTe3", "space_group": "P2_1/m", "property": "band gap", "method": {"name": "HSE06, without phonons or spin–orbit coupling", "program": "dft", "known_error": "We have no test on such magnets, and in our tests on four magnetic dioxides of actinides HSE06 missed the measured gap by 0.3 eV on average."}, "notes": ["Whether the gap is direct is judged in the zone of the magnetic cell, which is twice as large as the crystal's primitive cell and folds its bands.", "Spin–orbit coupling, which is left out, splits a partly filled f shell, and may change this gap markedly.", "The remaining notes are on the crystal's structure and ground state.", "Few compounds of Pa have been made, so a missing competing phase is likelier than usual.", "A partly filled 5f shell has several states in r²SCAN, and a calculation can end in one that is up to 0.1 eV per atom above the lowest, with another gap and another ranking of the magnetic orders.", "r²SCAN+rVV10 can choose the wrong magnetic order, or give one to a crystal that really has none."], "caution": "The crystal's structure or ground state is in some doubt; see the notes after the results.", "structure": {"cell": {"a": 9.382, "b": 4.5, "c": 9.895, "beta": 103.91}, "sites": [["Li", "2e", 0.0805, 0.25, 0.0902], ["Tl", "2e", 0.1916, 0.25, 0.7492], ["Pa", "2e", 0.6771, 0.25, 0.6607], ["Te", "2e", 0.1122, 0.25, 0.3771], ["Te", "2e", 0.5538, 0.25, 0.3341], ["Te", "2e", 0.778, 0.25, 0.9732]], "relaxed_in": "r²SCAN+rVV10", "starting_structure": "a calculated one from the Alexandria database"}, "values": {"band_gap_eV": 1.95, "gap_type": "indirect", "least_direct_gap_eV": 2.13, "band_gap_with_spin_orbit_eV": null}, "ground_state": {"method": "r²SCAN+rVV10", "program": "dft", "energy_above_hull_meV_per_atom": 30, "band_gap_eV": 0.69, "band_gap_with_spin_orbit_eV": 0.5, "magnetic_order": "antiferromagnetic"}, "notes_on_the_results": {"notes": ["HSE06 with spin–orbit coupling isn't set up here for magnets. The change that the coupling makes in r²SCAN+rVV10 would leave a gap of 1.77 eV, but what it does to this partly filled shell there needn't hold in HSE06.", "The remaining notes are on the crystal's structure and ground state.", "The ground state's moments on protactinium are the spins alone, without the orbital moments that spin–orbit coupling brings. The real moments on protactinium, and their order, may be quite different, or they may vanish.", "The ground state's band edges weren't searched for again with spin–orbit coupling, so its gap with that may be too wide."]}, "run_times": {"this_property": ["HSE06 single point with band energies, 3 runs (24 atoms, 12 k-points, spin-polarised): from 29 min (bands at 1 k-point) to 33 min (bands at 6 k-points) on 32 vCPUs (Intel Xeon), summing to 95 min.", "PBEsol+U single point, with its SCF unconverged (24 atoms, 4 k-points, spin-polarised): 16 min on 4 vCPUs (Intel Xeon).", "PBEsol+U single point, 2 runs (24 atoms, 4 k-points, spin-polarised): 48 s to 25 min each on 4 vCPUs (Intel Xeon).", "PBEsol+U search for the lowest filling of the orbitals (24 atoms, 4 k-points, spin-polarised, light settings): 20 min on 4 vCPUs (Intel Xeon).", "Together these used 55 vCPU-hours."]}}